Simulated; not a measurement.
{"formula": "Sr2Pd2Bi3", "space_group": "Cmcm", "property": "relaxed structure and formation energy", "method": {"name": "r²SCAN+rVV10", "program": "dft"}, "notes": ["A learned potential took the relaxation's first steps, and DFT finished it. No distortion of lower symmetry was looked for, except any that an order of spins or orbitals brings, so the crystal may be unstable against one.", "The values with spin–orbit coupling rest on a further run, with no atom moved. All the others leave it out. In our tests on four compounds of Pb, formation energies lay 0.12 eV per atom below measured enthalpies on average without the coupling, and 0.03 below with it.", "The hull is built from a list of measured and predicted phases of these elements, in the same method. Most of those were relaxed by a learned potential and then loosely by DFT, which in a few left the potential's cell as it was.", "In our tests the cohesive energies of 22 transition metals missed by 0.4 eV per atom on average, and a compound carries its elements' errors in proportion.", "Without spin–orbit coupling, which lowers free atoms of Tl, Pb, Bi and Po, the cohesive energy is too high.", "The states at the Fermi level are averaged over about 0.1 eV.", "A label such as Sr1 counts that element's sites, in the structure's order.", "The formation energy is relative to fcc Sr (ferromagnetic in r²SCAN+rVV10, unlike the real metal; the moments lower that metal by about 8 meV per Sr atom), fcc Pd (ferromagnetic in r²SCAN+rVV10, unlike the real metal; the moments lower that metal by about 10 meV per Pd atom) and rhombohedral Bi.", "Our list of phases has no other structure of this formula, so none was compared."], "values": {"formation_energy_eV_per_atom": -0.703, "energy_above_hull_meV_per_atom": 45, "cohesive_energy_eV_per_atom": 3.62, "band_gap_eV": 0.0, "states_at_fermi_level_per_eV_per_atom": 0.33, "unenhanced_sommerfeld_coefficient_mJ_per_K2_per_mol_of_atoms": 0.78, "density_g_per_cm3": 8.76, "volume_Å3_per_atom": 27.47, "magnetic_order": "none", "formation_energy_with_spin_orbit_eV_per_atom": -0.675, "band_gap_with_spin_orbit_eV": 0.0, "states_at_fermi_level_with_spin_orbit_per_eV_per_atom": 0.39, "dimensions_of_bonding": 3, "is_polar": false, "nearest_neighbours_Å": {"Pd–Bi": 2.77, "Sr–Pd": 3.15, "Sr–Bi": 3.37}, "neighbours": {"Sr1": "9 Bi (4 at 3.37, 4 at 3.74 and 1 at 3.94 Å) and 2 Sr at 3.92 Å", "Sr2": "6 Pd (2 at 3.15 and 4 at 3.41 Å) and 8 Bi (4 at 3.42, 2 at 3.58 and 2 at 3.84 Å)", "Pd": "4 Bi (1 at 2.77, 1 at 2.83 and 2 at 2.85 Å), 3 Pd (1 at 2.98 and 2 at 3.12 Å) and 3 Sr (1 at 3.15 and 2 at 3.41 Å)", "Bi1": "6 Pd (2 at 2.77 and 4 at 2.85 Å) and 5 Sr (2 at 3.58, 2 at 3.84 and 1 at 3.94 Å)", "Bi2": "1 Pd at 2.83 Å, 2 Bi at 3.18 and 3.43 Å and 6 Sr (2 at 3.37, 2 at 3.42 and 2 at 3.74 Å)"}, "lowest_mixture_of_other_formulas": [{"formula": "Sr2Pd3Bi4", "space_group": "I4/mmm", "share_of_atoms": 0.673, "formation_energy_eV_per_atom": -0.66, "structure_is_by_analogy": true}, {"formula": "SrPdBi", "space_group": "Pnma", "share_of_atoms": 0.184, "formation_energy_eV_per_atom": -0.833, "structure_is_by_analogy": true}, {"formula": "Sr11Bi10", "space_group": "I4/mmm", "share_of_atoms": 0.143, "formation_energy_eV_per_atom": -1.06, "structure_is_from": "the Materials Project"}], "energy_above_that_mixture_meV_per_atom": 45}, "structure": {"cell": {"a": 4.851, "b": 21.505, "c": 7.374}, "sites": [["Sr", "4c", 0, 0.0307, 0.25], ["Sr", "4c", 0, 0.8366, 0.25], ["Pd", "8f", 0, 0.2924, 0.5482], ["Bi", "4c", 0, 0.2141, 0.25], ["Bi", "8f", 0, 0.4211, 0.0342]], "relaxed_in": "r²SCAN+rVV10", "before_relaxation": {"source": "a calculated one from the Alexandria database", "space_group": "Cmcm", "cell": {"a": 4.899, "b": 22.025, "c": 7.418}, "sites": [["Sr", "4c", 0, 0.026, 0.25], ["Sr", "4c", 0, 0.836, 0.25], ["Pd", "8f", 0, 0.2918, 0.5448], ["Bi", "4c", 0, 0.2122, 0.25], ["Bi", "8f", 0, 0.4201, 0.0295]]}}, "notes_on_the_results": {"notes": ["The relaxed crystal is itself among the listed phases, one from Alexandria.", "No moments survive from a start with parallel spins."], "on_the_method": {"known_error": "On compounds with a large volume per atom in our tests, it missed measured formation enthalpies by 0.06 eV per atom and volumes by 1.7% on average. Its competing phases and elements may have used any of our builds. Put on one zero, their energies agreed within 0.13 meV per atom in nine of ten, but about one magnetic run in fifty ended in another state."}}, "run_times": {"relaxation_and_ground_state": ["The learned potential PET-MAD, first guess at the structure, which DFT may not use (14 atoms): 12 s on 4 vCPUs (Intel Xeon).", "r²SCAN+rVV10 single point (14 atoms, 20 k-points, spin-polarised): 20 s on 4 vCPUs (AMD EPYC).", "r²SCAN+rVV10 single point, 3 runs (14 atoms): from 8 s (135 k-points, light settings) to 16 s (135 k-points, spin-polarised, light settings) on 16 vCPUs, summing to 38 s.", "r²SCAN+rVV10 relaxation (14 atoms, 135 k-points, 6 steps): 19 s on 16 vCPUs (Intel Xeon).", "r²SCAN+rVV10 single point with band energies (14 atoms, 120 k-points, bands at 123 k-points): 26 s on 16 vCPUs (AMD EPYC).", "r²SCAN+rVV10 single point with density of states (14 atoms, 48 k-points, 384-point k-mesh for the density of states): 20 s on 16 vCPUs (Intel Xeon).", "r²SCAN+rVV10+SOC single point with density of states (14 atoms, 48 k-points, 384-point k-mesh for the density of states): 48 s on 16 vCPUs (Intel Xeon).", "Together these used 42 vCPU-minutes."]}}